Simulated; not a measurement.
{"formula": "NdB3O6", "space_group": "C2/c", "property": "point defect", "of": {"defect": "Nd vacancy"}, "method": {"name": "r²SCAN supercell at one k-point, searched from several starting structures in PBEsol, corrected for its size, and set against HSE06's band edges", "program": "VASP 6.6.1, with our DFT code for the band edges and the permittivity, and pydefect 0.10.1 for the correction"}, "notes": ["Charges from +3 to −3 were calculated, in a supercell of 80 atoms whose images lie 9.8 Å apart. There, at one mean-value k-point, away from Γ, VASP relaxed 69 defect structures with PBEsol, and then, with r²SCAN, the best at each charge that the defect held. A relaxation stops, often at its first step in the second functional, once it is predicted to gain under 4 meV more in the first or 8 meV in the second, and that gain is counted. One that runs out of steps may have up to 50 meV left. The size correction (after Kumagai and Oba) uses a static permittivity of 7.7 to 8.6 by axis.", "Each charge's spin was chosen at a k-point that splits degenerate levels, and in PBEsol unless another came close there, so a higher one may be the true one. Only the nearest neighbours are listed, so longer bonds may be left out.", "The remaining notes are on the crystal's structure and ground state.", "A real form can lie above another if it is made at high pressure or temperature. DFT can also misrank two forms, as r²SCAN puts rutile above anatase, and hcp Co above bcc.", "Nd is calculated as trivalent, with its 4f electrons held in the core, so their moment and levels are left out. Its PAW file is pslibrary's, regenerated with an added f projector that was set by agreement with VASP.", "The gap in r²SCAN is usually too narrow, but the 4f levels that are left out, above all Pr's and Tb's, can really lie inside a wide gap, and make the real one narrower still."], "caution": "Some of these results are doubtful; see the notes after them.", "structure": {"cell": {"a": 9.8, "b": 8.102, "c": 6.37, "beta": 126.56}, "sites": [["Nd", "4e", 0, 0.1984, 0.25], ["B", "4e", 0, 0.7791, 0.25], ["B", "8f", 0.2254, 0.433, 0.0839], ["O", "8f", 0.1022, 0.3123, 0.9926], ["O", "8f", 0.1056, 0.1118, 0.712], ["O", "8f", 0.2006, 0.4121, 0.5009]], "relaxed_in": "r²SCAN", "starting_structure": "a measured one from the Crystallography Open Database"}, "values": {"stable_charges": null, "transition_levels": null, "formation_energy_with_fermi_level_at_valence_band_top_eV": null, "formation_energy_with_fermi_level_in_mid_gap_eV": null}, "ground_state": {"method": "r²SCAN", "program": "our DFT code", "energy_above_hull_meV_per_atom": 11, "magnetic_order_without_4f_moments": "none"}, "notes_on_the_results": {"notes": ["The band edges are HSE06's, by our DFT code, 7.4 eV apart. Aligned by the mean electrostatic potential, HSE06's valence-band top lies 0.86 eV below r²SCAN's, and its conduction-band bottom 0.28 eV above r²SCAN's, whose gap is 6.24 eV with the supercell's settings. The 4f electrons of Nd are held in the core, so any band edge, level or trapping that they would bring is left out. Unless it is said below, a deep level stays put while those edges move, so its depth changes by that edge's shift.", "The defect's levels aren't settled, since at a charge of +2 the whole cell rearranged. Started from the same rearrangement, the perfect supercell gains nothing that matters in PBEsol, so the rearrangement is the defect's own, and reaches too far for this cell.", "The study goes on without counting those runs of the defect, so none of the numbers below is settled. As the Fermi level rises through the gap, the defect's charge goes from +1 to −2, then −3. (+1/−2) isn't settled: it comes out 1.73 eV above the valence-band top and 5.65 eV below the conduction-band bottom, but would move towards the trapped hole's level by as much as that one is too deep, divided by its change of charge. The crossing (+1/−3) doesn't depend on that, and lies 2.02 eV above the valence-band top. (−2/−3) lies 2.89 eV above the valence-band top and 4.49 eV below the conduction-band bottom: its hole traps itself on a single O (one with 1 B and 1 Nd neighbours). That comes from the closed shell's own orbital, counted from the band edge, which avoids the self-interaction that spreads such a carrier. This level moves with that edge, so HSE06's shift is no part of its depth.", "At a charge of −3, its 10 nearest O (at first 2.38 to 2.78 Å away) move about 0.15 Å outwards. At a charge of +1, with two unpaired electrons and 97% of the atoms' spin on two O, one O atom nearby moves 1.9 Å, into the empty site, and then has 1 O at 1.22 Å. At a charge of −2 the defect has the trapped hole. 76% of its orbital is on one O, with 12% on another O nearby. The first O's bond to B, of 1.30 Å, lengthens by 0.05 Å, and its bond to Nd, of 2.37 Å, lengthens by 0.27 Å. The O moves 0.24 Å relative to those neighbours.", "Formation energy, not settled: 1.61 eV with the Fermi level in mid-gap (4.59 eV at the valence-band top and −9.46 eV at the conduction-band bottom), under the conditions of growth that favour the defect most, with a chemical potential, counted from the element at 0 K, of −8.86 eV for Nd, in equilibrium with O₂ gas at 1000 K and 1 bar and solid B₂O₃ from the Materials Project. Under the conditions that favour it least, it costs 5.13 eV more. Where the energy is below zero, the defect would form until it had moved the Fermi level.", "At a charge of −2 the defect can capture an electron from the conduction-band bottom, which frees 4.49 eV. Its luminescence isn't settled, since its levels aren't, so these numbers are only for information. The atoms then move, by 2.8 amu^½ Å in mass-weighted distance, and give 1.41 eV to phonons, so the emission peaks at 3.08 eV. Of that relaxation, 0.45 eV is the correction for the cell's size, mostly for the ions' polarisation beyond it. The motion and its forces are only those within the cell. By the forces that set off that motion, the phonons' mean energy is 104 meV, and so the Huang–Rhys factor is 14. That makes the band 0.90 eV wide at half its height in the cold, and 0.92 eV at 300 K. The two states' parabolas cross 1.7 eV up, which is the classical barrier to capture without light. Any error in HSE06's gap passes into these energies.", "At a charge of +2 and −1 at least one starting structure didn't settle, or rearranged the whole cell, and is left out. At a charge of −1 or above, the vacancy's holes can bond the anions around it in many ways. So further starting structures brought those anions together, or moved one towards the empty site. The most promising new structures, if any, were also relaxed in r²SCAN, and count where it finds them clearly lower. A still lower one isn't ruled out.", "These further numbers aren't settled. A state at a charge of +2 isn't counted, since this method can't put a further, loosely held hole on the same footing as the trapped first one. A state at a charge of +2 isn't counted, since the whole cell rearranged. If they are counted, then by r²SCAN's own states, at +3, +2, +1, 0, −1, −2 and −3, without the trapped one, (+2/+1) lies 0.71 eV above the valence-band top, and the uncounted state at a charge of +2 misses being stable by 0.12 eV.", "The remaining notes are on the crystal's structure and ground state.", "The crystal lies 11 meV per atom above another structure of this formula, one from the Materials Project in space group Pnma."], "on_the_method": {"known_error": "This sort of defect wasn't checked systematically, but donors' levels deeper than 0.1 eV were 0.4 eV from measured ones on average, and anion vacancies' 0.6 eV; formation energies were 0.5 eV off for Schottky and Frenkel pairs, nearly all in halides, and a like calculation of neutral oxygen vacancies was 0.8 eV off."}}, "run_times": {"this_property": ["Our DFT code, r²SCAN single point (20 atoms, 48 k-points): 6 s on 4 vCPUs (AMD EPYC).", "Our DFT code, HSE06 single point with band energies (20 atoms, 3×3×3 k-mesh, bands at 5 k-points): 58 s on 16 vCPUs (AMD EPYC).", "Our DFT code, r²SCAN single point with band energies (20 atoms, 100 k-points, bands at 4 k-points): 16 s on 4 vCPUs (AMD EPYC).", "Our DFT code, r²SCAN DFPT Γ-point phonons, permittivity and Born charges with their ground state (20 atoms, 48 k-points): 4.6 min on 16 vCPUs (AMD EPYC).", "pydefect, finite-size charge corrections, 88 runs: 1 to 5 s each on 4 vCPUs, summing to 3.2 min.", "Its runs, timed or not, include those on the perfect crystal, and any on an element, but not those behind its hull of competing phases."]}}